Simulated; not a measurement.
{"formula": "CrPt2Zn", "space_group": "I4/mmm", "property": "altermagnetism and spin splitting", "method": {"name": "r²SCAN", "program": "dft", "known_error": "Its classing of a given order agreed with a second analysis for all 137 antiferromagnets in our tests, so it is as sure as the calculated order and structure."}, "notes": ["The values leave out spin–orbit coupling.", "The remaining notes are on the crystal's structure and ground state.", "r²SCAN puts the magnetic metals Cr, Fe and Co too low in energy beside many of their compounds, so one that has been made can seem unstable, most of all where that element is among its competing phases.", "r²SCAN can give a metal moments that are too large, or that the real one lacks, and can choose the wrong order."], "values": {"is_altermagnet": false, "largest_spin_moment_within_a_sphere_μB": 3.1}, "structure": {"cell": {"a": 3.949, "c": 7.352}, "sites": [["Cr", "2a", 0, 0, 0], ["Pt", "4d", 0, 0.5, 0.25], ["Zn", "2b", 0, 0, 0.5]], "relaxed_in": "r²SCAN", "starting_structure": "a calculated one from the Alexandria database"}, "ground_state": {"method": "r²SCAN", "program": "dft", "energy_above_hull_meV_per_atom": 32, "magnetic_order": "antiferromagnetic"}, "notes_on_the_results": {"notes": ["In the calculated order, spins are parallel out to 3.95 Å, and opposed in all of the Cr–Cr pairs at 4.62 Å and in none at 5.58 Å. The real crystal's pattern can be another.", "It isn't an altermagnet, since a translation takes one spin's atoms to the other's, which makes the two spins' bands the same at every k-point. None of the orders that were searched is one."]}}